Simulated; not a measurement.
{"kind": "a ferroelectric domain wall's energy and its barrier to moving", "material": "ZnS", "phase": "wurtzite (P6₃mc), whose non-polar parent has flat hexagonal layers. That phase is assumed, and needn't be the stable one, nor switch in practice", "condition": "a bulk crystal strained across its polar axis, by −2% in both directions, with c relaxed, as in a film", "wall": "180° wall on (11-20), the armchair inversion boundary", "method": "Plane-wave PAW DFT at 0 K, with no applied field and no zero-point energy, in our DFT code, whose builds are named with the runs below. The main method is r²SCAN+rVV10, on whose forces the structures were relaxed. The periodic cell has 60 sites and two walls, and is 28 Å long. Its first two vectors are the single domain's, and its third was free, under that domain's own stress, so that the energies are enthalpies. The two domains were joined at a plane and relaxed, from 3 starts. The learned potential PET-MAD then relaxed 15 shaken or shifted copies of one wall, and found no other low form that passed our tests. The step is a climbing elastic band of 7 images, on which one wall moves by 1.86 Å to its next like place, everywhere at once. PET-MAD relaxed 4 starting paths, and DFT 2 of them, with steps that the potential proposed. All that was done again in r²SCAN and PBEsol, each from its own relaxed crystal. The values in LDA and HSE06 are single points on the main method's structures, stretched to each one's own lattice, which tend to agree better than separate relaxations would. Our DFT code's energies are on a 3×3×1 k-mesh through Γ, where the relaxations had it shifted, at a cutoff of 360 eV (300 in HSE06). Its search for lower electronic states was on for each of those points, which were closed shells, without spin. A real wall moves far more easily, by small nuclei and with the help of heat.", "numerical_checks": "In a few early wurtzites and PbTiO₃, VASP's wall energies and barriers on the same structures lay within 3% of these. In 19 walls a search three times as wide changed no energy by over 0.1%, and lowered no barrier by over 3.4 mJ/m² (7%). In short cells of 17 wurtzites and PbTiO₃ the RPA's wall energies lay 3 to 14% over r²SCAN's, and its barriers within 9%. In AgI, CuI and CuBr its energies were 25 to 290% higher, and its barriers up to 41%. In nine fluorites its energies lay within 3%, but for the Pbca wall's, which were about 10 mJ/m² (35 to 71%) lower, and its barriers were up to 54% higher. In longer cells GaN's values moved by under 1%, and the energy and barrier of PbTiO₃'s 90° wall by 1.5 and 11%.", "series": ["The 180° wall on (11-20), the armchair inversion boundary, in bulk ZnS that is strained across its polar axis, changing the biaxial strain"], "lab_check": "No measured barrier or binding energy was found, nor any directly measured wall energy, so those are unchecked. The main method met five of six marks on walls' structure and gap, which were set beforehand. At GaN's (10-10) wall one domain's Ga layers lie 7.5 pm along c from the other's N layers, against a measured 8 ± 1 (7% less), and the wall expands by 4.7 pm, against 0 ± 4, which is the miss (1.7% of the planes' spacing; Labat et al., doi:10.1021/acsnano.5b03857). That plane is lower than (11-20), as is seen. The gap there is unchanged within 0.4%, where luminescence suggests a fall of 0.55% (arXiv:1607.04036). That met its mark only barely, so small changes of a gap shouldn't be trusted. In GaN with 31% Sc, the steps between facing columns are 2% larger for the metals, and 15% smaller for N, than those imaged in a film that its authors modelled at that share (arXiv:2312.08645).", "wall_energy_mJ_per_m2": {"r²SCAN+rVV10": 235.9, "r²SCAN": 213.8, "PBEsol": 214.5, "LDA": 245.0, "HSE06": 190.5}, "barrier_to_one_step_mJ_per_m2": {"r²SCAN+rVV10": 155.0, "r²SCAN": 151.7, "PBEsol": 160.4, "LDA": 174.5, "HSE06": 147.7}, "agreement": "The methods agree on the sign of the wall's energy, and span 22% of the largest value. The methods agree on the sign of the barrier, and span 15% of the largest value.", "frame": "The wall lies in the xy plane, with the domain A above it and B below, and a step moves it upwards, so that B grows. From the non-polar parent, A's cations are shifted against its anions towards +x, and B's towards −x, and at a 90° wall both towards +z as well. A row is a line of atoms along x.", "in_r²SCAN+rVV10": {"single_domain": {"lattice_Å": {"a": 3.715, "c": 6.304}, "tensile_stress_GPa": {"a": -3.4, "c": 0.0}, "change_of_polarisation_as_the_wall_passes_by_Berry_phases_µC_per_cm2": 136.1}, "expansion_across_the_wall_pm": 10, "offset_of_A's_cation_lattice_from_B's_along_x_and_y_pm": [113, 0], "rows_across_the_wall": {"columns": "element, height above the wall (Å), shift along x (Å) from the middle of its three anions in the basal plane and the two along c", "rows": ["Zn -6.5 -0.834", "Zn -6.5 -0.834", "Zn -4.6 -0.838", "Zn -4.6 -0.838", "Zn -2.8 -0.837", "Zn -2.8 -0.837", "Zn -0.9 -0.710", "Zn -0.9 -0.710", "Zn 0.9 0.710", "Zn 0.9 0.710", "Zn 2.8 0.838", "Zn 2.8 0.837", "Zn 4.6 0.838", "Zn 4.6 0.838", "Zn 6.5 0.835", "Zn 6.5 0.835"]}, "bonds_and_charges": {"about": "An ion's neighbours are the counter-ions within 1.27 times the mean of its three shortest bonds.", "in_a_domain": {"Zn": {"ions_by_number_of_neighbours": {"4": 2}, "shortest_mean_longest_bond_Å": [2.302, 2.306, 2.317], "least_and_most_Bader_charge": [0.97, 0.97]}, "S": {"least_and_most_Bader_charge": [-0.97, -0.97]}}, "within_2.9_Å_of_the_wall": {"Zn": {"ions_by_number_of_neighbours": {"4": 8}, "shortest_mean_longest_bond_Å": [2.267, 2.301, 2.343], "least_and_most_Bader_charge": [0.97, 0.97]}, "S": {"least_and_most_Bader_charge": [-0.98, -0.96]}}, "the_same_at_the_top_of_the_step": {"Zn": {"ions_by_number_of_neighbours": {"3": 1, "4": 5}, "shortest_mean_longest_bond_Å": [2.241, 2.292, 2.4], "least_and_most_Bader_charge": [0.97, 0.98]}, "S": {"least_and_most_Bader_charge": [-1.02, -0.96]}}}, "step": {"wall's_area_in_the_cell_Å2": 40.6, "images'_energies_meV": [0, 66, 291, 392, 290, 392, 272, 51, 0], "share_of_the_step's_dipole_by_formal_charges": [0.0, 0.05, 0.18, 0.31, 0.51, 0.69, 0.83, 0.96, 1.0], "furthest_move": "Zn, by 1.10 Å", "order": "The cell's 2 moving rows go one after another.", "field_that_would_tilt_every_image_below_the_start_to_first_order_MV_per_cm": 25.0}}, "in_r²SCAN": {"lattice_Å": {"a": 3.731, "c": 6.322}, "tensile_stress_GPa": {"a": -3.4, "c": 0.0}, "change_of_polarisation_as_the_wall_passes_by_Berry_phases_µC_per_cm2": 134.4}, "in_PBEsol": {"lattice_Å": {"a": 3.706, "c": 6.287}, "tensile_stress_GPa": {"a": -3.3, "c": 0.0}, "change_of_polarisation_as_the_wall_passes_by_Berry_phases_µC_per_cm2": 136.3}, "band_edges": {"about": "On the k-mesh, with the potentials lined up in the middles of the domains.", "r²SCAN+rVV10": {"gap_of_a_single_domain_eV": 2.773, "gap_of_the_cell_with_walls_eV": 2.828, "shifts_of_its_valence_and_conduction_edges_eV": [0.01, 0.06]}, "HSE06": {"gap_of_a_single_domain_eV": 3.359, "gap_of_the_cell_with_walls_eV": 3.419, "shifts_of_its_valence_and_conduction_edges_eV": [0.0, 0.06]}}, "structure_in_r²SCAN+rVV10": {"about": "The atoms within 5.5 Å of the plane where the domains were joined, in Å.", "cell": [[6.304, 0.0, 0.0], [0.0, 6.435, 0.0], [0.0, 3.217, 28.057]], "atoms": ["Zn -0.578 2.047 -4.691", "Zn 2.574 4.176 -4.691", "S 0.258 4.190 -4.684", "S 3.410 2.032 -4.684", "Zn -0.575 5.274 -2.826", "Zn 2.577 0.948 -2.826", "S 0.268 0.971 -2.838", "S 3.420 5.252 -2.838", "Zn -0.562 2.081 -1.024", "Zn 2.590 4.141 -1.025", "S 0.248 4.198 -0.983", "S 3.400 2.024 -0.983", "Zn 0.538 5.299 1.035", "Zn 3.690 0.923 1.035", "S -0.271 0.980 0.993", "S 2.881 5.242 0.993", "Zn 0.552 2.056 2.836", "Zn 3.704 4.166 2.836", "S -0.291 4.188 2.848", "S 2.861 2.034 2.848", "Zn 0.555 5.263 4.702", "Zn 3.707 0.959 4.702", "S -0.281 0.972 4.693", "S 2.871 5.250 4.693"]}, "run_times": ["r²SCAN+rVV10 relaxation of the unit cell in our DFT code, with starts or steps proposed by the learned potential PET-MAD, and its Berry phases, 2 runs (4 atoms): 22 to 34 s each on 8 vCPUs (AMD EPYC).", "r²SCAN+rVV10 relaxations and elastic bands of a clean wall in our DFT code, with starts or steps proposed by the learned potential PET-MAD (60 atoms): 499 s on 16 vCPUs (AMD EPYC).", "r²SCAN+rVV10 single points in our DFT code, with a search for lower electronic states (60 atoms): 26 s on 16 vCPUs (AMD EPYC).", "LDA relaxation of the unit cell in our DFT code, with starts or steps proposed by the learned potential PET-MAD, and its Berry phases, 2 runs (4 atoms): 22 to 37 s each on 8 vCPUs (AMD EPYC).", "LDA single points in our DFT code, with a search for lower electronic states (60 atoms): 31 s on 16 vCPUs (AMD EPYC).", "HSE06 relaxation of the unit cell in our DFT code, with starts or steps proposed by the learned potential PET-MAD, 2 runs (4 atoms): 25 to 37 s each on 8 vCPUs (AMD EPYC).", "HSE06 single points in our DFT code, with a search for lower electronic states (60 atoms): 17 s on one H200.", "r²SCAN relaxation of the unit cell in our DFT code, with starts or steps proposed by the learned potential PET-MAD, and its Berry phases, 2 runs (4 atoms): 24 s each on 8 vCPUs (AMD EPYC).", "r²SCAN relaxations and elastic bands of a clean wall in our DFT code, with starts or steps proposed by the learned potential PET-MAD (60 atoms): 327 s on 16 vCPUs (AMD EPYC).", "r²SCAN single points in our DFT code, with a search for lower electronic states (60 atoms): 32 s on 16 vCPUs (Intel Xeon).", "PBEsol relaxation of the unit cell in our DFT code, with starts or steps proposed by the learned potential PET-MAD, and its Berry phases, 2 runs (4 atoms): 18 to 19 s each on 8 vCPUs (AMD EPYC).", "PBEsol relaxations and elastic bands of a clean wall in our DFT code, with starts or steps proposed by the learned potential PET-MAD (60 atoms): 473 s on 16 vCPUs (AMD EPYC).", "PBEsol single points in our DFT code, with a search for lower electronic states (60 atoms): 17 s on 16 vCPUs (AMD EPYC)."]}